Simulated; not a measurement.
{"film": "amorphous InGaZnO₄", "defect": "an oxygen vacancy", "method": "Plane-wave PAW DFT in VASP 6.6.1, with the potentials In_d, Ga_d_GW, Zn, O and H, at 450 eV, in a periodic amorphous cell of about 72 metal atoms, made self-consistent at the one k-point (¼, ¼, ¼). Each run begins with a rough one in PBEsol, which in a charged cell gives a BRMIX warning, as it starts from neutral atoms. Every run is a single point at a structure that r²SCAN relaxed in our DFT code, in a cell that a learned potential had quenched. A defect's structure is a minimum from a search about one site. It needn't be the lowest there, nor its charge the stable one. The cell has one defect for about 100 O, and a uniform background cancels any charge. Its O are matched to the perfect film's by the least movement, which also names any vacant site, and a distance from the defect is from the nearest of that site and its H. The O K edge is the absorption of X-rays by one O's 1s electron, in the dipole approximation, as the mean of three polarisations. The cell is made self-consistent, without spin, with a whole 1s electron or half of one taken from that O and from the cell, in the meta-GGA r²SCAN or LAK. With that density held, the empty levels are found at four special k-points. A line's energy is its level, plus the cost in total energy of the whole hole in the same functional, plus one constant for each method, which puts crystalline ZnO's highest peak at 537.6 eV, the median of seven published spectra, which span 1.1 eV. Lines are Gaussians, 1 eV wide at half height, and there are no vibrations or excitations of a second electron. Everything is for 528 to 548 eV. The edge is where the cross-section first reaches 0.25 Mb, the mean energy is weighted by it, and a peak is a maximum that stands out by 3% of the highest. An initial-state shift is the depth of r²SCAN's 1s level with no hole, less the mean in the perfect cell. For that, the levels of the half of the atoms that lie furthest from the defect are aligned with the perfect cell's. The O is the hydroxyl's, or at a vacancy the one within 4 Å whose level the vacancy changes most, up or down. It's compared with the O at the same site of the perfect film. A film's spectrum would be the mean over all its O. The initial-state shifts aren't corrected for the charged defect's periodic images or background. In, Ga and Zn count as bonded to O within 2.65, 2.35 and 2.5 Å, and to H within 2.45, 2.2 and 2.25, and H to O within 1.3.", "film's_making": "The film is modelled by 8 cubic, periodic and stoichiometric cells of 168 atoms, with no surface and no hydrogen of their own. A learned potential cooled each from a melt, at 10 K/ps from 1,900 to 700 K, at no pressure. r²SCAN relaxed the cells to zero pressure, though a cube keeps a shear stress of about 1 GPa, and aged them: it put a vacancy (neutral, and +2) or a proton at each O, or a hydride beside each metal atom, relaxed, undid that and relaxed again, and kept any form that was over 0.04 eV lower with no O–O or metal–metal bond. A wider search can still find lower ones. A sputtered or ALD film isn't made so, and its structure may differ.", "known_errors": "At three sites in r²SCAN with a whole hole, a 3×3×3 mesh in place of the four k-points changed the cross-section by 1% on average, and moved the edge and peaks by at most 0.1 eV, though a faint peak can come or go. No larger cell was tried, and no second code has repeated a spectrum.", "lab_check": "Six measured peaks of crystalline β-Ga₂O₃, In₂O₃ and Mg(OH)₂ were compared with our nearest ones. On the scale that we had fixed beforehand, from the highest peaks of ZnO and MgO, r²SCAN's with a whole hole were 1.0 eV off on average, or 30% of the peaks' spacing, which misses our bar of 15%. That matched different peaks of MgO, so after seeing the spectra we set the scale here on ZnO alone. On it the miss is 0.5 eV (15%) with a whole hole in either functional, which is no fresh test. Half a hole does as well on the oxides, but gives no separate first peak in the hydroxide. The heights weren't checked, and we found no measured spectrum of a film like these or of a defect.", "series": "O K edges: oxygen vacancies in amorphous InGaZnO₄", "cell": {"name": "cell 6, site 131", "atoms_with_no_defect": "In24 Ga24 Zn24 O96", "side_Å": 12.75, "film's_density_g/cm³": 5.84}, "charge": "+2", "metals_about_the_vacant_site_in_the_perfect_film": "InGaZn2", "atoms_within_4_Å_of_the_defect_or_described_below,_by_their_numbers_in_this_cell,_xyz_in_Å": "the vacant site: 0.00 0.00 0.00; O 100: 0.13 1.84 0.47; Zn 66: 0.18 0.55 1.82; Ga 47: 0.24 1.59 -1.28; Zn 59: -2.25 -1.03 0.42; O 120: -1.67 -0.03 1.94; O 138: 1.33 -1.21 1.85; O 87: -0.11 0.33 -2.60; O 123: 1.76 -1.50 -1.73; O 74: -2.54 -0.73 -1.39; In 5: 2.64 -1.39 0.11; Ga 25: -1.21 -1.11 -2.68; O 122: 1.93 1.91 -1.85; O 142: -1.27 2.66 -1.71; Zn 52: -2.82 1.23 -1.60; O 85: 3.47 0.53 0.15; O 159: 1.61 1.30 2.93; Zn 50: 0.25 3.58 1.34; In 17: 1.97 -0.08 -3.29; O 106: -3.55 1.65 0.07; O 77: -0.68 -2.85 -2.61; O 99: 1.46 -3.66 0.11; Zn 65: -1.78 -1.52 3.20; Zn 60: -3.40 1.00 1.86", "O": "atom 87", "is": "the most changed O within 4 Å", "neighbours_(and_how_many_O_each_metal_has)": "Ga at 1.81 Å (4 O), Ga at 1.86 Å (4 O), In at 2.23 Å (6 O)", "from_the_defect_Å": 2.62, "in_the_perfect_film": "Ga at 1.80 Å (4 O), Ga at 1.98 Å (5 O), In at 2.15 Å (6 O)", "moved_from_there_Å": 0.29, "initial-state_shift_in_r²SCAN_eV": 0.43, "of_which_the_change_from_the_perfect_film_eV": 0.7, "absorption_in_the_perfect_film": {"cross-section_in_Mb_at_every_0.5_eV_from_528_eV": {"r²SCAN, whole hole": "0.00 0.00 0.00 0.00 0.00 0.01 0.04 0.09 0.20 0.39 0.69 0.91 0.97 0.96 0.89 0.79 0.74 0.74 0.76 0.81 0.74 0.58 0.51 0.52 0.62 0.73 0.70 0.59 0.50 0.41 0.36 0.40 0.42 0.39 0.36 0.33 0.29 0.29 0.32 0.34 0.35", "r²SCAN, half a hole": "0.00 0.00 0.00 0.00 0.01 0.03 0.05 0.10 0.19 0.36 0.58 0.74 0.87 0.94 0.99 0.94 0.87 0.87 0.95 0.95 0.80 0.67 0.62 0.67 0.83 0.92 0.89 0.79 0.64 0.53 0.51 0.52 0.48 0.45 0.42 0.37 0.35 0.37 0.38 0.39 0.39", "LAK, whole hole": "0.00 0.00 0.00 0.00 0.00 0.01 0.05 0.11 0.22 0.41 0.68 0.86 0.92 0.92 0.86 0.78 0.73 0.72 0.74 0.78 0.72 0.56 0.50 0.50 0.57 0.68 0.68 0.58 0.49 0.40 0.35 0.38 0.42 0.40 0.35 0.32 0.29 0.28 0.32 0.34 0.35"}, "peaks_in_eV_(and_Mb)": {"r²SCAN, whole hole": "534.1 (0.97), 537.5 (0.81), 540.6 (0.73), 543.9 (0.42)", "r²SCAN, half a hole": "535.0 (0.99), 537.2 (0.97), 540.5 (0.92)", "LAK, whole hole": "534.2 (0.93), 537.5 (0.78), 540.7 (0.69), 544.1 (0.42)"}, "edge_eV": {"r²SCAN, whole hole": 532.17, "r²SCAN, half a hole": 532.21, "LAK, whole hole": 532.11}, "mean_energy_eV": {"r²SCAN, whole hole": 538.66, "r²SCAN, half a hole": 539.0, "LAK, whole hole": 538.64}}, "absorption_with_the_defect": {"cross-section_in_Mb_at_every_0.5_eV_from_528_eV": {"r²SCAN, whole hole": "0.00 0.00 0.00 0.00 0.00 0.00 0.02 0.07 0.15 0.32 0.67 0.98 1.15 1.09 0.93 0.81 0.73 0.69 0.70 0.73 0.69 0.57 0.47 0.45 0.43 0.47 0.53 0.54 0.50 0.48 0.48 0.49 0.47 0.43 0.39 0.38 0.39 0.37 0.35 0.37 0.43", "r²SCAN, half a hole": "0.00 0.00 0.00 0.00 0.00 0.01 0.04 0.09 0.18 0.34 0.55 0.78 1.01 1.05 1.01 0.98 0.90 0.86 0.90 0.97 0.87 0.67 0.57 0.53 0.56 0.62 0.64 0.62 0.60 0.59 0.60 0.59 0.55 0.50 0.48 0.48 0.44 0.39 0.41 0.46 0.47", "LAK, whole hole": "0.00 0.00 0.00 0.00 0.00 0.00 0.03 0.09 0.17 0.37 0.72 0.97 1.10 1.02 0.87 0.78 0.72 0.69 0.71 0.70 0.65 0.54 0.46 0.44 0.41 0.43 0.49 0.51 0.48 0.46 0.46 0.47 0.46 0.42 0.39 0.38 0.37 0.35 0.33 0.37 0.43"}, "peaks_in_eV_(and_Mb)": {"r²SCAN, whole hole": "534.1 (1.16), 537.5 (0.73), 541.3 (0.54)", "r²SCAN, half a hole": "534.3 (1.06), 537.5 (0.97), 541.0 (0.64)", "LAK, whole hole": "534.0 (1.10), 541.4 (0.51)"}, "edge_eV": {"r²SCAN, whole hole": 532.34, "r²SCAN, half a hole": 532.26, "LAK, whole hole": 532.26}, "mean_energy_eV": {"r²SCAN, whole hole": 538.8, "r²SCAN, half a hole": 539.09, "LAK, whole hole": 538.75}}, "change_from_the_perfect_film_eV": {"edge": {"r²SCAN, whole hole": 0.17, "r²SCAN, half a hole": 0.05, "LAK, whole hole": 0.15}, "mean energy": {"r²SCAN, whole hole": 0.14, "r²SCAN, half a hole": 0.09, "LAK, whole hole": 0.1}}, "run_times": ["r²SCAN ground state, with core levels and field gradients, in VASP, 2 runs (167 to 168 atoms): 497 to 933 s each on 16 vCPUs (Intel Xeon).", "r²SCAN single point with a core hole, and its absorption at that density, in VASP, 2 runs (167 to 168 atoms): 1,551 to 4,324 s each on 16 vCPUs (AMD EPYC).", "r²SCAN single point with half a core hole, and its absorption at that density, in VASP, 2 runs (167 to 168 atoms): 1,887 to 2,692 s each on 16 vCPUs (AMD EPYC).", "LAK single point with a core hole, and its absorption at that density, in VASP, 2 runs (167 to 168 atoms): 1,890 to 3,144 s each on 16 vCPUs (AMD EPYC, Intel Xeon).", "LAK ground state, with core levels and field gradients, in VASP, 2 runs (167 to 168 atoms): 847 to 1,243 s each on 16 vCPUs (AMD EPYC)."]}